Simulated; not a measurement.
{"formula": "HfTiAg2", "space_group": "P4mm", "property": "plasma frequency and Fermi velocity", "method": {"name": "r²SCAN", "program": "The DFT code and BoltzTraP2 26.3.1", "known_error": "In our tests on 28 metals, its plasma frequencies missed the measured ones by 13% in the median and were mostly too high, most of all in the magnets Fe and FeSn, at 1.7 and 2.6 times the measured."}, "notes": ["BoltzTraP2 interpolated the bands from 338 irreducible k-points. The sums over the Fermi surface are at 300 K, without spin–orbit coupling. The plasma frequency is Drude's, unscreened. All electrons are taken to have one mean free path λ, which isn't calculated. Correlations that make electrons heavier are left out.", "These are the figures of the magnetic order that is given, and can change much with that order."], "caution": "The crystal's structure or ground state is in some doubt; see the notes after the results.", "structure": {"cell": {"a": 3.36, "c": 6.436}, "sites": [["Hf", "1a", 0, 0, 0], ["Ti", "1b", 0.5, 0.5, 0.2709], ["Ag", "1a", 0, 0, 0.5018], ["Ag", "1b", 0.5, 0.5, 0.7425]], "relaxed_in": "r²SCAN", "starting_structure": "a calculated one from the Open Quantum Materials Database"}, "values": {"plasma_frequency_eV": 3.48, "rms_fermi_velocity_1e5_m_per_s": 3.76, "resistivity_times_mean_free_path_1e-16_ohm_m2": 16.4, "lowest_plasma_frequency_eV": 3.01, "highest_plasma_frequency_eV": 3.69, "resistivity_times_mean_free_path_along_best_axis_1e-16_ohm_m2": 14.6, "resistivity_times_mean_free_path_along_worst_axis_1e-16_ohm_m2": 21.8}, "ground_state": {"method": "r²SCAN", "program": "dft", "energy_above_hull_meV_per_atom": 17, "magnetic_order": "antiferromagnetic"}, "notes_on_the_results": {"notes": ["The plasma frequency is 3.69 eV in the ab plane and 3.01 along c, with a root mean square of 3.48. On their own k-mesh, these sums have 0.60 states per eV and atom at the Fermi level.", "The resistivity times λ is 14.6 × 10⁻¹⁶ Ω m² in the ab plane and 21.8 along c, with a harmonic mean of 16.4.", "The remaining notes are on the crystal's structure and ground state.", "Only some starts reach its moments, and DFT often gives such a metal moments that the real one lacks, so this one's may not be real."]}, "run_times": {"this_property": ["r²SCAN single point with band energies, 5 runs (8 atoms, 1,568 k-points, spin-polarised): from 33 s (bands at 60 k-points) to 63 s (bands at 320 k-points) on 16 vCPUs (AMD EPYC), summing to 4.3 min.", "BoltzTraP2, band interpolation and Boltzmann transport, 3 runs (8 atoms, 10 bands): from 4 s (60 irreducible k-points) to 4 s (338 irreducible k-points) on 4 vCPUs (AMD EPYC), summing to 12 s.", "Together these used 70 vCPU-minutes."]}}